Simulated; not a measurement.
{"material": "amorphous Zn₀.₇Y₀.₃O₀.₇N₀.₃ on 4H-SiC", "family": "amorphous insulators on GaN and silicon carbide", "design": {"channel": "4H-SiC", "host": "Zn", "guest": "Y", "share": 0.3, "nitrogen": 0.3}, "what": "one cell of amorphous Zn₀.₇Y₀.₃O₀.₇N₀.₃", "formula": "Y19Zn44N19O44", "method": "Quenched from the melt with the learned potential PET-MAD, which also gave the vibrations, and relaxed with its cell in r²SCAN (our DFT code). The gap with vibrations is from one snapshot, so its difference from the gap at rest is noisy. A gap is at Γ. It passes over one filled level for every 20 anions, and up to as many empty ones that are spread over fewer than ten atoms. The optical permittivity is from r²SCAN in VASP.", "check_against_measurements": {"summary": "Barriers for holes were compared with 18 photoemission values from three groups, mostly of simple oxides on GaN. A change of insulator within one group's values was 0.63 eV off, against 1.03 eV for predicting no change, but among the metal oxides alone it was hardly better than predicting no change. Barriers for electrons failed the same check (1.6 eV off, no better than no change), and oxynitrides, the interface's own dipole and the other properties are unchecked.", "properties": {"barrier for holes": {"bar": "missed, with an error in a change of 0.63 eV, where 0.5 was allowed and predicting no change gives 1.03", "least_change_taken_as_resolved": "0.65 eV"}}, "failed": {"barrier for electrons": "an error in a change of 1.63 eV, against a bar of 0.50 and 1.60 for predicting no change"}}, "caveats": ["The hybrid's gaps of these glasses can miss those of real films by about 2 eV either way. Silica's is 9.9 eV against a measured 8.9 (Afanas'ev and Stesmans, 2000), and MgO's barriers on GaN are 2.3 eV for holes and 0.1 for electrons, against a measured 1.2 and 2.8 (Supardan and colleagues, 2019)."], "caution": "Some of these results are doubtful; see the notes after them.", "quench_ps": 13.8, "partly_crystallised": false, "density_g_cm3": 5.081, "optical_permittivity_zz": 4.697, "gap_ev": {"r2scan": 1.389, "hse06": 2.267, "dielectric_dependent_pbe0": 2.695, "dielectric_dependent_pbe0_with_vibrations": 2.395}, "cations": {"Y": {"anions_around": 5.632, "median_bond_angstrom": 2.289}, "Zn": {"anions_around": 3.455, "median_bond_angstrom": 1.973}}, "largest_force_left_ev_angstrom": 0.043, "structure_from_learned_potential": {"lattice_angstrom": [[12.186, 0.0, 0.0], [0.0, 12.186, 0.0], [0.0, 0.0, 12.186]], "sites_fractional": [["Y", 0.5019, 0.8477, 0.0329], ["Zn", 0.452, 0.3371, 0.8306], ["O", 0.078, 0.7689, 0.6453], ["O", 0.5393, 0.2651, 0.9501], ["Zn", 0.6206, 0.0907, 0.2636], ["Y", 0.4914, 0.8369, 0.7478], ["O", 0.7272, 0.5098, 0.4133], ["Zn", 0.7891, 0.4373, 0.0323], ["Zn", 0.3066, 0.4257, 0.9798], ["O", 0.1546, 0.4789, 0.007], ["N", 0.0232, 0.3027, 0.4535], ["N", 0.4042, 0.4182, 0.1065], ["Zn", 0.0926, 0.082, 0.8079], ["O", 0.6234, 0.9665, 0.0703], ["Y", 0.7493, 0.7684, 0.6663], ["N", 0.8374, 0.7491, 0.5028], ["Y", 0.1361, 0.1416, 0.146], ["O", 0.8046, 0.4155, 0.1916], ["Zn", 0.3773, 0.0648, 0.2197], ["Zn", 0.9612, 0.1866, 0.3702], ["O", 0.8456, 0.8645, 0.9723], ["N", 0.4489, 0.2562, 0.6865], ["Zn", 0.3053, 0.9962, 0.4348], ["O", 0.2859, 0.345, 0.8473], ["N", 0.0833, 0.0953, 0.3231], ["O", 0.6904, 0.9547, 0.3145], ["N", 0.2118, 0.4171, 0.5843], ["Zn", 0.7457, 0.2306, 0.7407], ["Y", 0.8869, 0.5877, 0.1845], ["Zn", 0.8633, 0.5752, 0.4793], ["Zn", 0.3136, 0.3345, 0.661], ["Zn", 0.3953, 0.6922, 0.3867], ["O", 0.4701, 0.0013, 0.6577], ["N", 0.9173, 0.8627, 0.2777], ["O", 0.8059, 0.2076, 0.3497], ["Y", 0.2506, 0.9424, 0.9675], ["Zn", 0.1438, 0.6361, 0.0005], ["Zn", 0.4081, 0.5657, 0.1571], ["O", 0.6773, 0.5143, 0.9402], ["Zn", 0.3039, 0.3623, 0.2123], ["Zn", 0.3948, 0.1114, 0.7374], ["N", 0.6333, 0.2255, 0.181], ["Zn", 0.3027, 0.8279, 0.217], ["Zn", 0.826, 0.91, 0.4055], ["Zn", 0.631, 0.0322, 0.6871], ["O", 0.8274, 0.0737, 0.0847], ["O", 0.6879, 0.5923, 0.6576], ["Y", 0.783, 0.8988, 0.1552], ["O", 0.4811, 0.0588, 0.348], ["Y", 0.7561, 0.6919, 0.9574], ["O", 0.9399, 0.3686, 0.8272], ["Zn", 0.0966, 0.4911, 0.6604], ["O", 0.8422, 0.678, 0.7996], ["Zn", 0.5287, 0.5938, 0.9541], ["N", 0.1373, 0.7832, 0.954], ["N", 0.7563, 0.7099, 0.1416], ["Zn", 0.5938, 0.5206, 0.7545], ["O", 0.897, 0.5486, 0.9987], ["Zn", 0.0505, 0.0206, 0.4625], ["O", 0.5838, 0.7377, 0.8931], ["Y", 0.8442, 0.235, 0.1593], ["O", 0.9297, 0.479, 0.598], ["O", 0.8945, 0.8837, 0.7309], ["O", 0.2346, 0.6519, 0.4554], ["Y", 0.4852, 0.1562, 0.5079], ["Y", 0.0127, 0.7487, 0.8075], ["O", 0.2354, 0.1203, 0.0039], ["Zn", 0.1003, 0.405, 0.143], ["Y", 0.5574, 0.8963, 0.4337], ["O", 0.5844, 0.7879, 0.5774], ["O", 0.846, 0.1985, 0.6265], ["Zn", 0.079, 0.808, 0.1058], ["O", 0.3469, 0.7311, 0.6962], ["N", 0.9081, 0.9998, 0.5232], ["O", 0.1728, 0.9529, 0.5328], ["O", 0.3713, 0.8544, 0.4332], ["N", 0.9497, 0.0862, 0.8456], ["O", 0.6438, 0.058, 0.5305], ["N", 0.3002, 0.1433, 0.4958], ["O", 0.7038, 0.1014, 0.8196], ["O", 0.3286, 0.668, 0.24], ["O", 0.2886, 0.2018, 0.2386], ["Zn", 0.944, 0.0023, 0.9904], ["Zn", 0.9349, 0.7379, 0.3694], ["N", 0.2379, 0.0754, 0.7744], ["Zn", 0.5197, 0.3099, 0.1114], ["Zn", 0.5862, 0.3342, 0.6266], ["Zn", 0.0301, 0.4407, 0.3848], ["Zn", 0.7903, 0.9458, 0.8456], ["O", 0.4068, 0.9003, 0.8938], ["O", 0.152, 0.817, 0.2588], ["Zn", 0.9132, 0.2329, 0.8904], ["Zn", 0.6256, 0.6953, 0.2159], ["Zn", 0.9096, 0.0453, 0.6828], ["O", 0.017, 0.2735, 0.1106], ["O", 0.582, 0.3032, 0.4743], ["Zn", 0.7882, 0.1141, 0.4928], ["O", 0.4456, 0.5641, 0.4792], ["Zn", 0.3731, 0.6007, 0.7578], ["O", 0.6641, 0.8966, 0.7611], ["Zn", 0.932, 0.3197, 0.5765], ["Zn", 0.9552, 0.8404, 0.5773], ["Y", 0.8437, 0.5039, 0.7497], ["Y", 0.1923, 0.2578, 0.4028], ["O", 0.5109, 0.6682, 0.0966], ["N", 0.976, 0.5838, 0.3559], ["Zn", 0.0204, 0.4737, 0.9147], ["N", 0.4581, 0.5053, 0.8362], ["Y", 0.234, 0.7859, 0.5675], ["O", 0.0459, 0.5689, 0.7851], ["Y", 0.6921, 0.3526, 0.3406], ["Y", 0.6603, 0.1258, 0.0023], ["Zn", 0.0485, 0.9457, 0.2663], ["Y", 0.6101, 0.6212, 0.4908], ["N", 0.175, 0.425, 0.2824], ["N", 0.6892, 0.377, 0.7375], ["O", 0.07, 0.9792, 0.0876], ["O", 0.5582, 0.731, 0.3484], ["O", 0.0542, 0.644, 0.1405], ["Y", 0.1538, 0.628, 0.2933], ["N", 0.3587, 0.9384, 0.1272], ["Zn", 0.6562, 0.3566, 0.894], ["O", 0.7841, 0.2789, 0.9844], ["Zn", 0.2548, 0.2025, 0.8805], ["Zn", 0.3044, 0.5185, 0.5168], ["Zn", 0.2261, 0.0814, 0.6178]]}, "structure_after_r2scan": {"lattice_angstrom": [[12.552, 0.325, -0.291], [0.325, 11.857, 0.104], [-0.291, 0.104, 12.172]], "sites_fractional": [["Y", 0.5044, 0.8536, 0.0309], ["Zn", 0.4554, 0.3432, 0.8329], ["O", 0.0598, 0.7373, 0.6604], ["O", 0.5465, 0.2682, 0.952], ["Zn", 0.6221, 0.0911, 0.257], ["Y", 0.4912, 0.8388, 0.7442], ["O", 0.733, 0.5036, 0.4242], ["Zn", 0.7801, 0.4372, 0.0427], ["Zn", 0.3016, 0.4137, 0.9976], ["O", 0.1515, 0.4586, 0.0163], ["N", 0.0543, 0.2997, 0.4871], ["N", 0.4053, 0.4118, 0.12], ["Zn", 0.0952, 0.0878, 0.8167], ["O", 0.6267, 0.9674, 0.069], ["Y", 0.7445, 0.7687, 0.6569], ["N", 0.8353, 0.75, 0.499], ["Y", 0.1316, 0.1321, 0.1346], ["O", 0.8058, 0.414, 0.2005], ["Zn", 0.381, 0.059, 0.2149], ["Zn", 0.9693, 0.1992, 0.4001], ["O", 0.8551, 0.8546, 0.9625], ["N", 0.4327, 0.2734, 0.6787], ["Zn", 0.3018, 0.9763, 0.4343], ["O", 0.2981, 0.3437, 0.8599], ["N", 0.0737, 0.0995, 0.3175], ["O", 0.6926, 0.9474, 0.3085], ["N", 0.2309, 0.513, 0.6532], ["Zn", 0.7485, 0.2287, 0.7277], ["Y", 0.8956, 0.5848, 0.184], ["Zn", 0.8653, 0.5751, 0.4758], ["Zn", 0.3052, 0.3715, 0.6803], ["Zn", 0.391, 0.6894, 0.3816], ["O", 0.476, 0.0148, 0.6528], ["N", 0.9178, 0.8665, 0.2871], ["O", 0.8196, 0.2113, 0.3611], ["Y", 0.2558, 0.9335, 0.9508], ["Zn", 0.1399, 0.6226, 0.9812], ["Zn", 0.4129, 0.5678, 0.1539], ["O", 0.6767, 0.5154, 0.9368], ["Zn", 0.3071, 0.3649, 0.2235], ["Zn", 0.3848, 0.1239, 0.7209], ["N", 0.6497, 0.2276, 0.1812], ["Zn", 0.3053, 0.8346, 0.2192], ["Zn", 0.8227, 0.9085, 0.4086], ["Zn", 0.6299, 0.0337, 0.6847], ["O", 0.8299, 0.0679, 0.0848], ["O", 0.6793, 0.5952, 0.6597], ["Y", 0.788, 0.8946, 0.1558], ["O", 0.4902, 0.0662, 0.336], ["Y", 0.7494, 0.6903, 0.9526], ["O", 0.9393, 0.3627, 0.8222], ["Zn", 0.0788, 0.5529, 0.6797], ["O", 0.8346, 0.6719, 0.7985], ["Zn", 0.5247, 0.5972, 0.9495], ["N", 0.1463, 0.783, 0.9478], ["N", 0.7579, 0.707, 0.1379], ["Zn", 0.5823, 0.5288, 0.7497], ["O", 0.8906, 0.5376, 0.0059], ["Zn", 0.0504, 0.005, 0.4517], ["O", 0.5804, 0.7431, 0.8956], ["Y", 0.851, 0.2293, 0.1693], ["O", 0.9356, 0.495, 0.6155], ["O", 0.8836, 0.8833, 0.7238], ["O", 0.2384, 0.6684, 0.4488], ["Y", 0.4858, 0.1527, 0.4994], ["Y", 0.9901, 0.7584, 0.8298], ["O", 0.1861, 0.1116, 0.9703], ["Zn", 0.1013, 0.4011, 0.1559], ["Y", 0.561, 0.8888, 0.4111], ["O", 0.5824, 0.7888, 0.5633], ["O", 0.8542, 0.2089, 0.6232], ["Zn", 0.0993, 0.8039, 0.0969], ["O", 0.3511, 0.742, 0.6969], ["N", 0.9191, 0.9992, 0.5247], ["O", 0.1776, 0.9368, 0.5298], ["O", 0.3837, 0.8575, 0.3801], ["N", 0.9515, 0.0803, 0.843], ["O", 0.6513, 0.0596, 0.5291], ["N", 0.3052, 0.1269, 0.4866], ["O", 0.7077, 0.102, 0.8165], ["O", 0.324, 0.6624, 0.2347], ["O", 0.2803, 0.1939, 0.2216], ["Zn", 0.9404, 0.9981, 0.9864], ["Zn", 0.9439, 0.7364, 0.3757], ["N", 0.2339, 0.0806, 0.7603], ["Zn", 0.5286, 0.3111, 0.1136], ["Zn", 0.5672, 0.3373, 0.6234], ["Zn", 0.0535, 0.441, 0.4096], ["Zn", 0.7881, 0.947, 0.8382], ["O", 0.4117, 0.9109, 0.8852], ["O", 0.1559, 0.8217, 0.2508], ["Zn", 0.907, 0.2281, 0.893], ["Zn", 0.634, 0.6852, 0.2099], ["Zn", 0.92, 0.0475, 0.6824], ["O", 0.0143, 0.2757, 0.1168], ["O", 0.5782, 0.3036, 0.4696], ["Zn", 0.7913, 0.1141, 0.4981], ["O", 0.4449, 0.5562, 0.4725], ["Zn", 0.3423, 0.5879, 0.7489], ["O", 0.6622, 0.891, 0.7595], ["Zn", 0.9543, 0.3278, 0.5991], ["Zn", 0.9482, 0.834, 0.5809], ["Y", 0.8256, 0.4963, 0.7495], ["Y", 0.1904, 0.2309, 0.3825], ["O", 0.5125, 0.6655, 0.0947], ["N", 0.985, 0.5796, 0.3613], ["Zn", 0.009, 0.4581, 0.9284], ["N", 0.4588, 0.5133, 0.8316], ["Y", 0.2106, 0.7655, 0.5916], ["O", 0.0521, 0.5812, 0.8349], ["Y", 0.6953, 0.349, 0.3447], ["Y", 0.6694, 0.1275, 0.0004], ["Zn", 0.04, 0.9453, 0.2561], ["Y", 0.605, 0.6115, 0.4892], ["N", 0.1813, 0.4205, 0.2958], ["N", 0.6768, 0.3746, 0.7324], ["O", 0.0578, 0.9739, 0.0923], ["O", 0.564, 0.7175, 0.3383], ["O", 0.0547, 0.6414, 0.1333], ["Y", 0.1569, 0.6298, 0.2881], ["N", 0.3547, 0.9394, 0.1143], ["Zn", 0.6571, 0.3562, 0.8901], ["O", 0.7872, 0.2786, 0.9858], ["Zn", 0.2528, 0.2018, 0.8691], ["Zn", 0.3096, 0.5355, 0.5249], ["Zn", 0.2216, 0.0799, 0.6054]]}, "notes_on_the_results": {"known_limit": "Against 12 measured cases on GaN and SiC, ten of this method's conduction edges were within about 0.8 eV, as often high as low. MgO's was about 3 eV too low, and that of an oxide of Al and Ti 1.5 eV too high. So a change in the barrier for electrons between insulators was no better than predicting none. "}, "run_times": ["r²SCAN and HSE06 on the channel's crystal in our DFT code (8 atoms): 8 s on 16 vCPUs (Intel Xeon).", "melt, quench and vibrations of the glass with PET-MAD, 6 runs (126 atoms): 3,114 to 3,399 s each on 4 vCPUs (AMD EPYC).", "r²SCAN relaxation of the glass in our DFT code, 6 runs (126 atoms): 199 to 712 s each on 16 vCPUs (AMD EPYC, Intel Xeon).", "levels of the glass in our DFT code, once with HSE06 and twice with dielectric-dependent PBE0, 6 runs (126 atoms): 423 to 978 s each on 16 vCPUs (AMD EPYC, Intel Xeon).", "melt and quench of the insulator on the channel with PET-MAD, 10 runs (298 atoms): 937 to 2,145 s each on 16 vCPUs (AMD EPYC).", "r²SCAN relaxation of the stack in our DFT code, 10 runs (394 atoms): 238 to 745 s each on 16 vCPUs (AMD EPYC, Intel Xeon)."]}